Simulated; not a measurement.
{"material": "bilayer Mn₂Ga₂S₅", "family": "van der Waals bilayers", "design": {"layer": "Mn2Ga2S5"}, "joint": "bilayer Mn₂Ga₂S₅", "method": "Two layers in vacuum, at 0 K, with their atoms and lattice relaxed in r²SCAN+rVV10 (PAW, 500 eV, and 700 eV for the lattice). They are also pressed up to 1.2 Å closer and relaxed again, and the lower minimum is kept. Stiffnesses are those between the layers' centres of mass, with each plane of atoms free to move as a whole, and that for shear is the mean of two directions. The parted layers keep the joint's lattice. Where a crystal has two unlike gaps that alternate, only one is calculated. What is given for one layer is the bottom one's, and the top one may differ. A gap under 0.05 eV is given as 0. None is given unless r²SCAN+rVV10's runs agree in each atom's moment and in the direct gap at the zone's centre, and HSE06 keeps the atoms' spins. The starting order of the spins was picked from collinear starts in one layer, in its own cell and three cells of twice the area, by single points in r²SCAN+rVV10. It needn't be the lowest, or the real crystal's. Another order replaces parallel spins, and a larger cell the layer's own, only if it is over 10 meV lower for each magnetic atom. No other spin state of the atoms, noncollinear order, order between the layers, stacking or charge-density wave is sought. The band gaps weren't checked against measurements.", "check_against_measurements": {"summary": "Against the shear modes of few-layer graphene, hBN and 18 stacks of chalcogenides, measured by Raman scattering or pump and probe, the mean shear stiffness was 38% off in a change between two of them, and it met the check's bar only without Bi₂Te₃ (Zhao et al., 2014), which had been set aside beforehand. It was too low in every case, and by 26 to 62% in the tellurides, among them MnBi₂Te₄ (Bartram et al., 2022), the only magnet or ternary, and one crystal's softer direction was threefold off (Froehlicher et al., 2017). Against breathing modes the normal stiffness was too low in 17 of 20 crystals, and most of its error is from Bi₂Te₃ and MnBi₂Te₄, whose measurements others contradict. The gap was 0.15 Å wider on average than 26 bulk crystals' (Crystallography Open Database), or 0.08 Å without the four whose outermost atoms are pnictogens. The work of separation missed its bar, and at 0.19 J/m² off in a change did no better than predicting none.", "properties": {"shear stiffness": {"bar": "met", "least_change_taken_as_resolved": "40%"}, "normal stiffness": {"bar": "missed, with an error in a change of 76% on all 20 crystals, against a bar of 28%, and 104% for predicting no change", "least_change_taken_as_resolved": "80%"}, "gap between the layers": {"bar": "missed, with an error in a change of 0.33 Å, against a bar of 0.15, and 0.64 for predicting no change", "least_change_taken_as_resolved": "0.35 Å"}}, "failed": {"work of separation": "an error in a change of 0.19 J/m², against a bar of 0.10 and 0.19 for predicting no change"}}, "caution": "Some of these results are doubtful; see the notes after them.", "start": "The layers began as they lie in a library's structure of the crystal, which a learned potential had relaxed, or had left as listed if it hardly moved it. Their gap began at 3.83 Å. Once relaxed, they were pressed 1.2 Å closer and relaxed again, which led to the same energy, within 0.002 J/m².", "spins": "Each layer of the joint began with 1 of its 2 magnetic atoms reversed. In the relaxed bilayer the magnetic atoms' moments, by Hirshfeld's division, have sizes of 4.38 μB on Mn. The cell's net moment is 0.00 μB.", "k_mesh": [17, 17], "values": {"normal_stiffness_GPa_per_nm": 44.1, "breathing_mode_per_cm": 20.6, "breathing_mode_share_of_rigid_motion": 0.99, "shear_stiffness_GPa_per_nm": 12.1, "shear_modes_per_cm": [10.7, 10.7], "gap_between_outermost_nuclei_angstrom": 3.173, "nearest_atoms": "S–S", "nearest_distance_angstrom": 3.82, "work_of_separation_J_per_m2": 0.267, "rigid_pull_angstrom_and_J_per_m2": [[-0.3625, 0.0515], [-0.1825, 0.0107], [-0.0025, 0.0], [0.1775, 0.0069], [0.3575, 0.0232], [0.5375, 0.0438], [0.7175, 0.0655], [0.8975, 0.0866], [1.0775, 0.1061]], "one_layer_as_it_lies_in_the_joint": {"method": "HSE06 without spin–orbit coupling", "band_gap_eV": 1.73}, "bilayer": {"method": "HSE06 without spin–orbit coupling", "band_gap_eV": 1.65}}, "structure_before_relaxing": {"lattice_angstrom": [[3.6972, 0.0, 0.0], [-1.8486, 3.2018, 0.0], [0.0, 0.0, 43.2]], "symbols": ["Mn", "S", "S", "Mn", "Ga", "S", "S", "Ga", "S", "Mn", "S", "S", "Mn", "Ga", "S", "S", "Ga", "S"], "positions_angstrom": [[0.0, 2.135, 12.126], [0.0, 0.0, 13.632], [1.849, 1.067, 10.824], [1.849, 1.067, 15.138], [1.849, 1.067, 8.591], [0.0, 2.135, 16.439], [0.0, 2.135, 7.578], [0.0, 2.135, 18.672], [1.849, 1.067, 19.686], [0.0, 2.135, 28.062], [0.0, 0.0, 29.568], [1.849, 1.067, 26.761], [1.849, 1.067, 31.074], [1.849, 1.067, 24.528], [0.0, 2.135, 32.376], [0.0, 2.135, 23.514], [0.0, 2.135, 34.609], [1.849, 1.067, 35.622]], "layer": [0, 0, 0, 0, 0, 0, 0, 0, 0, 1, 1, 1, 1, 1, 1, 1, 1, 1], "starting_moments_muB": [4.5, 0.0, 0.0, -4.5, 0.0, 0.0, 0.0, 0.0, 0.0, 4.5, 0.0, 0.0, -4.5, 0.0, 0.0, 0.0, 0.0, 0.0]}, "structure": {"lattice_angstrom": [[3.6734, 0.0, 0.0], [-1.8367, 3.1813, 0.0], [0.0, 0.0, 43.2]], "symbols": ["Mn", "S", "S", "Mn", "Ga", "S", "S", "Ga", "S", "Mn", "S", "S", "Mn", "Ga", "S", "S", "Ga", "S"], "positions_angstrom": [[0.0, 2.121, 12.512], [0.0, 0.0, 13.994], [1.837, 1.06, 11.161], [1.837, 1.06, 15.477], [1.837, 1.06, 8.973], [0.0, 2.121, 16.827], [0.0, 2.121, 7.971], [0.0, 2.121, 19.016], [1.837, 1.06, 20.015], [0.0, 2.121, 27.726], [0.0, 0.0, 29.208], [1.837, 1.06, 26.375], [1.837, 1.06, 30.691], [1.837, 1.06, 24.187], [0.0, 2.121, 32.042], [0.0, 2.121, 23.188], [0.0, 2.121, 34.23], [1.837, 1.06, 35.231]], "layer": [0, 0, 0, 0, 0, 0, 0, 0, 0, 1, 1, 1, 1, 1, 1, 1, 1, 1], "moments_muB": [4.38, 0.0, 0.2, -4.38, 0.04, -0.2, 0.03, -0.04, -0.03, 4.38, 0.0, 0.2, -4.38, 0.04, -0.2, 0.03, -0.04, -0.03]}, "notes_on_the_results": {"warnings": ["The band gaps are those of this static order of the spins, and the bilayer's can depend strongly on the order between its layers. r²SCAN and HSE06 can give ordered moments, and with them a gap, to a crystal that is really a metal."]}, "run_times": ["r²SCAN+rVV10 relaxation of the lattice in the DFT code, 2 runs (18 atoms): 163 to 205 s each on 32 vCPUs (Intel Xeon).", "r²SCAN+rVV10 relaxation, 3 runs (9 to 18 atoms): 19 to 61 s each on 32 vCPUs (Intel Xeon).", "r²SCAN+rVV10 single points, 114 runs (18 atoms): 11 to 161 s each on 32 vCPUs (AMD EPYC, Intel Xeon).", "r²SCAN+rVV10 and HSE06 band edges (9 atoms): 105 s on 16 vCPUs (Intel Xeon).", "r²SCAN+rVV10 and HSE06 band edges (18 atoms): 103 s on 32 vCPUs (Intel Xeon)."]}